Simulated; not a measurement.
{"step": "WOF4* + SiH3* → WOF3* + SiH3F*", "face": "tetragonal WSi₂(112)", "about": "Part of a network of reactions for the thermal atomic layer deposition of WSi2 on itself. The slab was cut from the crystal at rev-vdW-DF2's lattice (a = 3.226, c = 7.858 Å), and is 8.4 Å thick, with its lowest 57% of atoms held and Si outermost. In rev-vdW-DF2 it had the lowest surface energy of 19 endings of 9 low-index faces that aren't polar, each in its smallest cell, at chemical potentials midway between those of the film's equilibria with its two neighbouring solids. In rev-vdW-DF2's tests of this slab with Cl, CO and an adatom, a finer k-mesh than the energies' moved an energy of adsorption by up to 0.005 eV (0.3%), a wider cell (where the site was the same) by 0.04 eV (2.4%), and more held layers by 0.09 eV (5.5%), where the percentages are of those energies' mean size. Its outer atoms shift off their symmetric places, in patterns that lie within 0.02 eV a cell of one another. The film is taken to be this form of the crystal, though it may grow in another, or be amorphous.", "method": "Plane-wave PAW DFT in our DFT code. rev-vdW-DF2 made the structures and vibrations, from starts that learned potentials proposed, and r²SCAN+rVV10, optB88-vdW and RPBE are single points on those structures. optB88-vdW is close kin to rev-vdW-DF2, so their agreement shows little, and RPBE has no dispersion, so it binds large fragments too weakly. A star marks what is adsorbed. Each fragment is alone in its cell on a clean face, where a film that grows is crowded and rough. Energies are electronic, with no zero-point energy unless they say so. The slab is W24Si60, with its lowest 48 atoms held, in a cell of 1.24 nm² by 27.5 Å, with a dipole correction. Its k-mesh is 2×2 shifted for structures and 3×3 for energies, which are extrapolated from a Gaussian smearing of 0.2 eV. Each energy had a search for lower electronic states. rev-vdW-DF2's also tested for a magnet, and the other methods have spin only where it found one. Wavenumbers are with the slab held still, so by the reduced mass the stretch of a bond to one of its atoms is too low, by up to about half where that atom is much the lighter. Reactants and products are each at their lowest found, and apart, from runs that aren't among those timed here. For a metal complex that any cycle doses, a whole silane, H2, O2, O3 and N2O, that is only among the forms in which it lands from the gas. Atoms count as bonded within 1.22 times the sum of their covalent radii plus 0.1 Å, and hollows of different stacking aren't told apart.", "search": "The learned potential PET-MAD began 36 scans and 80 guesses with the bonds half made, and refined the lowest, which it also tried at 24 other places. Another learned potential climbed from 32 copies of the lowest tops. DFT tried 1 of the lowest paths, and a lower one may exist. Moves between sites and conformers are taken to be faster than the step. One calculator jumped between all these structures, which is the likely cause of any warning on its trajectory's energy.", "known_errors": ["Against 15 barriers of small molecules on Ru, Rh, Ir and NiAl, derived from measurements (three are those of functionals that match molecular beams, one of them RPBE), the mean absolute error was 0.41 eV (46% of the mean size) in rev-vdW-DF2, 0.50 (55%) in r²SCAN+rVV10, 0.35 (39%) in optB88-vdW and 0.16 (18%) in RPBE. On average rev-vdW-DF2 put the 7 from the gas 0.56 eV (77%) too low, the 5 splittings on the surface 0.29 eV (31%) too low and the 3 recombinations 0.28 eV (22%) too high. In rev-vdW-DF2, 29 differences between them of over 0.2 eV (0.87 on average) were 58% off, and 86% had the right sign. So rev-vdW-DF2 missed our pass mark (0.2 eV and 25%, with differences under 50% off and 85% right in sign). RPBE met it. Trends between faces are barely tested. No measured case had a halogen, a precursor or a large ligand, or was on Mo or a silicide.", "In all 26 whole reactions that were checked against tabulated enthalpies (of metal halides, carbonyls and RuO₄), all four methods put the way from the gaseous precursor to the film too far uphill, by a mean 1.6 to 1.9 eV a molecule (47% to 57% of the mean size). Their spread doesn't show this error, and how it's shared among the steps is unknown.", "A random 162 steps were searched again on PET-MAD alone, about three times as hard and from another seed. In rev-vdW-DF2 its top was over 0.1 eV lower (about 14% of a typical barrier) in 24, and that much higher in 11. Only 10 of the lower ones were converged saddles that lead to the products, and those were at most 0.5 eV lower.", "As a test of the program alone, VASP made r²SCAN+rVV10 single points on the same structures for 1099 steps of smaller fragments without spin. Its barriers differed from our DFT code's by a mean 0.004 eV (0.6% of their mean size), and by at most 0.03."], "outcome": "On the lowest proposed path DFT couldn't converge this step's saddle, so the barrier is only an estimate, which may be too high or too low. The top is no stationary point: DFT relaxed it with its reacting coordinates held where PET-MAD's path was highest, and with springs on any other bond within the adsorbate that was about to part. ", "reaction_energy_eV": {"rev-vdW-DF2": -1.19, "r²SCAN+rVV10": -1.4, "optB88-vdW": -1.13, "RPBE": -0.63, "range": "0.77 eV, 71% of their mean size (0.27 eV without RPBE)", "signs": "agree"}, "in_rev-vdW-DF2": {"apart": {"WOF4*": "W to 1 Si", "SiH3*": "Si to 1 Si", "WOF3*": "W to 2 Si and 1 W; F to 1 Si; O to 1 Si", "SiH3F*": "no bond to the slab"}, "at_the_top": {"bonds_to_the_slab_Å": {"W1–Si(s)": [2.9], "Si7–Si(s)": [2.47], "Si7–W(s)": [2.58], "H10–Si(s)": [1.59]}, "own_bonds_Å": {"W1–F2": 1.88, "W1–F3": 1.96, "W1–F4": 1.86, "W1–F5": 1.88, "W1–O6": 1.71, "F3–Si7": 2.27, "Si7–H8": 1.49, "Si7–H9": 1.49, "Si7–H10": 1.77}, "bader_charge_e": -0.62, "bader_charges_e": {"W1": 2.93, "F2": -0.63, "F3": -0.71, "F4": -0.62, "F5": -0.62, "O6": -0.75, "Si7": 1.7}, "work_function_eV": {"clean": 4.63, "with_it": 5.24}, "d_band_centre_of_the_bonded_atoms_when_clean_eV": -0.31, "largest_move_of_a_slab_atom_Å": 0.23}}, "notes": ["WOF4* is taken as it lands from the gas, with no full bond from its W to the slab. A form with one may be much lower, and may be the one in which it lands on another face.", "SiH3F* is taken as it lands from the gas, with no full bond from its Si to the slab. A form with one may be much lower, and may be the one in which it lands on another face."], "run_times": ["a search for a fragment's poses with the learned potential PET-MAD (90 atoms): 1,081 s on 16 vCPUs (AMD EPYC).", "a search for a step's saddles with the learned potential PET-MAD (94 atoms): 4,703 s on 16 vCPUs (AMD EPYC).", "rev-vdW-DF2 search for a saddle and its ends in our DFT code, with the learned potential PET-MAD choosing the steps, 2 runs (94 atoms): 985 to 1,090 s each on 16 vCPUs (AMD EPYC).", "rev-vdW-DF2 relaxation of a slab in our DFT code (84 atoms): 26 s on 16 vCPUs (AMD EPYC).", "rev-vdW-DF2 single point on a slab in our DFT code, with a search for lower electronic states, 3 runs (84 to 94 atoms): 15 to 343 s each on 16 vCPUs (AMD EPYC).", "r²SCAN+rVV10 single point on a slab in our DFT code, with a search for lower electronic states, 2 runs (84 to 94 atoms): 90 to 178 s each on 16 vCPUs (AMD EPYC).", "optB88-vdW single point on a slab in our DFT code, with a search for lower electronic states, 2 runs (84 to 94 atoms): 30 to 56 s each on 16 vCPUs (AMD EPYC).", "RPBE single point on a slab in our DFT code, with a search for lower electronic states, 2 runs (84 to 94 atoms): 39 to 47 s each on 16 vCPUs (AMD EPYC, Intel Xeon).", "searches for saddles and their ends with a learned potential, and not DFT (94 atoms): 28 s on one shared H100.", "rev-vdW-DF2 force constants of an adsorbate by finite differences in our DFT code, 2 runs (94 atoms): 405 to 494 s each on 16 vCPUs (AMD EPYC)."]}